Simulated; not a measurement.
{"formula": "InGaN2", "space_group": "Pmc2_1", "property": "core-level binding energy in X-ray photoemission", "of": {"line": "In 3d5/2"}, "method": {"name": "HSE06 without the valence electrons' spin–orbit coupling, with a core electron taken out of one atom in a supercell of 64 atoms, and the valence electrons relaxed (ΔSCF)", "program": "dft", "known_error": "In our tests without moments, this calculation in HSE06 put 15 measured lines of elements past Ti too low by 0.4 to 2.8 eV, so only differences between one element's crystals should be set against measurements."}, "notes": ["The hole leaves the supercell charged. The DFT code adds 0.33 eV for its periodic images, with the electrons' permittivity of 6.7 to 6.8 that it gives in r²SCAN.", "Counted from the valence band's top, an energy tells as much of that top as of the atom's charge, and a spectrum that is counted from the Fermi level would lie higher.", "The energies are the calculation's own, with no measured line to set their scale. In the supercell, the DFT code's search for a lower state of the electrons was off. Satellites, vibrations and surfaces are left out."], "structure": {"cell": {"a": 3.344, "b": 5.855, "c": 5.452}, "sites": [["In", "2a", 0, 0.1736, 0], ["Ga", "2b", 0.5, 0.3394, 0.499], ["N", "2a", 0, 0.1838, 0.6014], ["N", "2b", 0.5, 0.3573, 0.1423]], "relaxed_in": "r²SCAN", "starting_structure": "an ordered model of a disordered alloy, made by putting other elements into a structure from the Materials Project or the Crystallography Open Database and relaxing it with the learned potential PET-OMat"}, "values": {"binding_energy_from_the_valence_band_top_eV": 440.17, "counted_from": "the valence band's top"}, "ground_state": {"method": "r²SCAN", "program": "dft", "energy_above_hull_meV_per_atom": 33, "magnetic_order": "none"}, "notes_on_the_results": {"notes": ["The same calculation in plain r²SCAN gives 443.02 eV. Part of that difference is the core's own, and alike in all of the element's crystals.", "The remaining notes are on the crystal's structure and ground state.", "At its size, the gap in r²SCAN is typically 20 to 40% too narrow, by our tests, and can be under half the real one."]}, "run_times": {"this_property": ["HSE06 single point (8 atoms, 64 k-points): 16 s on 16 vCPUs (AMD EPYC).", "r²SCAN DFPT permittivity and Born charges with their ground state (8 atoms, 320 k-points, further k-points of its own for the field's response): 20 s on 16 vCPUs (AMD EPYC).", "pydefect, image-charge correction: 2 s on 4 vCPUs (AMD EPYC).", "HSE06 ΔSCF core-level binding energy from a ground state and a spin-polarised core-hole run (64 atoms, 2×2×2 k-mesh): 24 min on 32 vCPUs (AMD EPYC).", "r²SCAN single point (8 atoms, 64 k-points): 7 s on 4 vCPUs (AMD EPYC).", "r²SCAN ΔSCF core-level binding energy from a ground state and a spin-polarised core-hole run (64 atoms, 2×2×2 k-mesh): 77 s on 16 vCPUs (AMD EPYC).", "Together these used 14 vCPU-hours."]}}